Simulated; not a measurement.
{"formula": "Al2SnO4", "space_group": "Ama2", "property": "large polarons", "method": {"name": "r²SCAN, by Fröhlich's model and Feynman's solution of it, from the band masses, the Born charges and the vibrations at Γ", "program": "dft", "known_error": "In our tests on six simple semiconductors and halides, the electrons' coupling lay within 20% of the value that follows from measurements in five (listed by Devreese, arXiv:cond-mat/0004497) and was half of it in CuCl (whose measured phonon we took from memory), and holes, edges of d or f bands and compounds of Pb, Bi or Po weren't tested."}, "notes": ["Spin–orbit coupling is left out. Where an edge is made of the levels of Sn, other than s levels, it can change that carrier's mass severalfold, and the other values change with the mass.", "Masses are in electron masses, at the polar phonons' energy from each band edge, and α is the Fröhlich coupling. The model leaves out short-range forces, which can trap a carrier whatever its α.", "Here k is in the reciprocal vectors of the cell that is given.", "The remaining notes are on the crystal's structure and ground state.", "The gap in r²SCAN is typically 20 to 30% too narrow, by our tests."], "caution": "Some of these results are doubtful; see the notes after them.", "structure": {"cell": {"a": 8.311, "b": 9.404, "c": 5.036}, "sites": [["Al", "8c", 0.0533, 0.1704, 0], ["Sn", "4b", 0.25, 0.051, 0.4803], ["O", "4a", 0, 0, 0.0947], ["O", "4b", 0.25, 0.1839, 0.1405], ["O", "8c", 0.0666, 0.1977, 0.6534]], "relaxed_in": "r²SCAN", "starting_structure": "a calculated one, made by putting other elements into a structure from the Materials Project or the Crystallography Open Database and relaxing it with the learned potential PET-OMat"}, "values": {"electron_frohlich_coupling": null, "electron_polaron_binding_meV": null, "electron_polaron_mass_m_e": null, "hole_frohlich_coupling": 5.45, "hole_polaron_binding_meV": 307, "hole_polaron_mass_m_e": null, "mean_longitudinal_polar_phonon_meV": 52}, "ground_state": {"method": "r²SCAN", "program": "dft", "energy_above_hull_meV_per_atom": 82, "magnetic_order": "none"}, "notes_on_the_results": {"notes": ["ε∞ is 3.46 and ε₀ is 10.7, and 1/ε∞ − 1/ε₀, as a mean over directions, is 0.193. The longitudinal polar modes that screen most lie between 18 and 118 meV. One mean stands for them only roughly.", "Electrons, at Γ: the conductivity mass is 0.82, and α uses ⟨√m⟩² = 0.80. Summed over the polar modes, α is 2.98, and with a mean phonon of 52 meV the length √(ħ/2mω) is 9.6 Å. The polaron is bound by 162 meV, and its mass is 1.5. None of these numbers for the electrons counts as a value, since in r²SCAN another valley at the zone-boundary point k = (0, 0.5, 0.5), or a flat stretch of the band, lies within 0.05 eV of their edge, and the model leaves that out.", "Holes, at the zone-boundary point k = (0, 0.5, 0.5): the conductivity mass is 2.4, and α uses ⟨√m⟩² = 2.6. Summed over the polar modes, α is 5.45, and with a mean phonon of 52 meV the length √(ħ/2mω) is 5.3 Å. The polaron is bound by 307 meV, and its mass is 20. With the band's anisotropy, the coupling adds to the polaron's mass, to first order, as α = 7.40 would in a round band. By direction and band, the masses run from about 0.78 to 12 or more, so one mass stands for them only roughly. The polaron's mass counts as no value, since at so strong a coupling it rises steeply with any error in α, and the carrier may trap itself. Another valley at the zone-boundary point k = (0, 1, 0), 0.08 eV further from the gap, is left out.", "Each band within 0.12 eV of an edge is calculated out to 0.4 Å⁻¹ from it, and interpolated smoothly between the calculated directions. The conductivity mass is from the carriers' mean squared speed in those bands, by Boltzmann's weights. Their kT is set to two fifths of the phonons' energy, so that a parabolic band's current would be carried at that energy.", "For the coupling and the range of masses, a band is taken as a parabola in each direction, which understates α and the polaron's mass where it flattens further out. Where it doesn't reach the phonons' energy, the parabola is fitted where it comes nearest to that, and is rough. In the coupling, a split-off band counts by its Boltzmann factor at 300 K, or is left out if it's over 0.04 eV away and flat in some direction. A polaron's mass is the conductivity mass times the factor that Feynman's whole solution gives for the ellipsoid that best fits its band."]}, "run_times": {"this_property": ["r²SCAN DFPT Γ-point phonons, permittivity and Born charges with their ground state (14 atoms, 48 k-points, further k-points of its own for the field's response): 66 s on 4 vCPUs (Intel Xeon 6975P-C).", "r²SCAN single point with band energies, 6 runs (14 atoms, 48 k-points): from 10 s (bands at 7 k-points) to 19 s (bands at 56 k-points) on 4 vCPUs (AMD EPYC), summing to 72 s.", "r²SCAN single point with band energies (14 atoms, 48 k-points, bands at 105 k-points): 11 s on 16 vCPUs (AMD EPYC).", "Together these used 12 vCPU-minutes."]}}